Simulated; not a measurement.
{"material": "amorphous In₁₆Ge₁₂Te₇₂", "family": "selector and phase-change alloys", "design": {"base": "Te", "second": "In", "second_percent": 16, "third": "Ge", "third_percent": 12, "fourth": null, "fourth_percent": 0}, "nominal_atomic_percent": {"Ge": 12.0, "In": 16.0, "Te": 72.0}, "method": "A learned potential (a NEP) cooled 6 melts of about 100 atoms (starting temperature 1200 K) at 0.7 K/ps, under 0.3 GPa, and another, PET-MAD, annealed them. r²SCAN+rVV10 then relaxed each glass's atoms and volume at 0 K. The melts were cooled under a load, which was chosen to bring six trial glasses near their measured densities. So fast a quench leaves more disorder than a real glass has, and the composition may really crystallise or unmix. VASP then calculated the cells in r²SCAN+rVV10 at one k-point, without spin. A cell counts as relaxed if no force is over 0.15 eV/Å. A learned potential proposes how the ions follow a strain or a field, and directions in which it slides are pinned. That can leave one cell's modulus a fifth too high. The moduli are Voigt's averages, an upper bound. Neighbours are counted within 0.4 Å of the sum of their covalent radii but not across four-membered rings, and their means are over the atoms. The mean bond length averages each kind of bond's median. The formation energy is from the elements' crystals and molecules, whose runs had their own cutoff and k-meshes, with no correction. The electrons' responses are plain r²SCAN's. The spectrum is of independent electrons on a finer mesh, with the empty bands raised by HSE06's shift. Tauc's line is fitted where α is 100,000 to 400,000 per cm. The index is at 1550 nm, from that spectrum alone. The index leaves out the defects' absorption, below the Tauc gap or under 0.25 eV in r²SCAN. A nearly gapless cell's index can be a fifth from the others'.", "check_against_measurements": {"summary": "Against measurements on chalcogenide films and glasses, this method's mean error, and its root-mean-square error in a change, were: density 3% low and 4% (32 cases, and 1 with no value); Young's modulus 14% low and 20% (32 cases); index 7% high and 11% (18 cases); dielectric constant κ 4% high and 24% (8 cases, and 2 with no value); Tauc gap 22% low and 29% (27 cases). Over amorphous materials of all sorts, they were 1% high and 2% for 50 bond lengths, and 1% high and 13% for 53 coordination numbers. Between like materials the Tauc gap did no better than predicting no change. There were too few cases to judge dielectric constant κ. No formation energy or thermal conductivity was compared.", "properties": {"density": {"bar": "met", "least_change_taken_as_resolved": "10%"}, "Young's modulus": {"bar": "missed, with an error in a change of 20%, against a bar of 13% and 44% for predicting no change", "least_change_taken_as_resolved": "22%"}, "refractive index": {"bar": "missed, with an error in a change of 11%, against a bar of 3.5% and 22% for predicting no change", "least_change_taken_as_resolved": "13%"}, "mean bond length": {"bar": "missed, with an error in a change of 2.7% among films, against a bar of 2% and 22% for predicting no change", "least_change_taken_as_resolved": "4%"}, "mean coordination number": {"bar": "missed, with an error in a change of 13% (15% among films), against a bar of 10% and 69% for predicting no change", "least_change_taken_as_resolved": "17%"}}, "failed": {"Tauc gap, between like materials": "an error in a change of 29%, against a bar of 9% and 24% for predicting no change"}}, "remarks": ["Tauc's line is fitted to the cells' mean r²SCAN spectrum of independent electrons, raised by that much, where α is 100,000 to 400,000 cm⁻¹."], "caution": "Some of these results are doubtful; see the notes after them.", "density_g_per_cm3": {"mean": 5.636, "standard_error": 0.017, "cells": 6}, "youngs_modulus_gpa": {"mean": 21.808, "standard_error": 0.732, "cells": 6}, "refractive_index": {"mean": 4.311, "standard_error": 0.081, "cells": 4}, "static_dielectric_constant": {"mean": 29.867, "standard_error": 2.705, "cells": 3}, "tauc_gap_ev": {"mean": 0.628, "standard_error": 0.048, "cells": 4}, "mean_coordination": {"mean": 2.92, "standard_error": 0.02, "cells": 6}, "mean_bond_length_angstrom": {"mean": 2.804, "standard_error": 0.007, "cells": 6}, "formation_energy_ev_per_atom": {"mean": -0.078, "standard_error": 0.004, "cells": 6}, "reuss_lower_bound_on_youngs_modulus_gpa": 19.789, "neighbours": {"Ge": {"Ge": {"number": 0.139, "median_distance_angstrom": 2.584}, "Te": {"number": 3.556, "median_distance_angstrom": 2.662}}, "In": {"Te": {"number": 4.25, "median_distance_angstrom": 2.868}}, "Te": {"Ge": {"number": 0.593, "median_distance_angstrom": 2.662}, "In": {"number": 0.944, "median_distance_angstrom": 2.868}, "Te": {"number": 0.958, "median_distance_angstrom": 2.857}}}, "spectrum": {"note": "Near and below the gap it includes the defect states that so fast a quench leaves.", "photon_energy_ev": [0.1, 0.6, 1.1, 1.6, 2.1, 2.6, 3.1, 3.6], "epsilon_2": [0.0, 0.831, 6.209, 12.281, 14.577, 14.865, 13.683, 11.951]}, "notes_on_the_results": {"remarks": ["Cell 2 gave no response to a field. The electrons didn't reach self-consistency.", "Cell 3's response to a field is kept, but is doubtful. Its gap in r²SCAN is under 0.25 eV on the spectrum's finer mesh, and defect levels often inflate such a cell's ε∞, which here is 14.0.", "Where a cell's gap on that mesh is over 0.25 eV, ε∞ is 15.8, 15.4.", "HSE06's highest filled and lowest empty levels at Γ, which may be a defect's, lie 0.75, 0.90, 0.69, 0.75 eV apart in the cells. It puts the six levels on each side of the gap 0.32 eV further apart, on average, than r²SCAN does.", "The cells' own indices are 4.475, 4.268, 4.098, 4.401, and those cells' mean density is 5.647 g/cm³.", "These cells' mean spectrum absorbs at the index's wavelength (α is about 20,000 cm⁻¹), so that figure is the real part."]}, "run_times": ["melt and quench on a learned NEP in LAMMPS, and an anneal on PET-MAD-S 1.6, 6 runs (100 atoms): 960 to 1,313 s each on 4 vCPUs (AMD EPYC).", "r²SCAN+rVV10 relaxation in VASP, 6 runs (100 atoms): 954 to 2,750 s each on 16 vCPUs (AMD EPYC).", "r²SCAN response to a field in VASP, 3 runs (100 atoms): 1,916 to 4,099 s each on 16 vCPUs (AMD EPYC, Intel Xeon).", "r²SCAN+rVV10 force constants in VASP, 3 runs (100 atoms): 589 to 774 s each on 16 vCPUs (AMD EPYC).", "r²SCAN+rVV10 elastic constants in VASP, 6 runs (100 atoms): 1,009 to 2,078 s each on 16 vCPUs (AMD EPYC).", "HSE06 levels in VASP, 4 runs (100 atoms): 193 to 255 s each on 16 vCPUs (AMD EPYC).", "r²SCAN optical spectrum in VASP, 4 runs (100 atoms): 494 to 1,136 s each on 16 vCPUs (AMD EPYC, Intel Xeon).", "r²SCAN response to a field in VASP, with no result: 8,028 s on 16 vCPUs (AMD EPYC)."]}